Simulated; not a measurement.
{"formula": "La2Y2S3", "space_group": "C2/m", "property": "electric field gradients and quadrupole couplings", "method": {"name": "r²SCAN+rVV10", "program": "dft", "known_error": "In our tests on 74 crystals, 83 quadrupole couplings of various elements lay typically 10% from the measured ones, and within 25% four times in five, though small ones can be far off."}, "notes": ["The gradients are for atoms at rest. Vzz is the tensor's principal value of largest size. A coupling is the size of eQVzz/h, for the isotope's tabulated quadrupole moment Q (Stone, IAEA, INDC(NDS)-0833, 2021). A site's number counts its element's sites in the structure's order."], "caution": "Some of these results are doubtful; see the notes after them.", "values": {"sites": {"La": {"Vzz_1e21_V_per_m2": 1.6, "asymmetry": 0.75, "Vzz_axis": "at 20° to its shortest bond (to S)", "isotope": "139La", "quadrupole_coupling_size_MHz": 7.98, "highest_NQR_line_MHz": 1.61}, "Y": {"Vzz_1e21_V_per_m2": -2.04, "asymmetry": 0.39}, "S1": {"Vzz_1e21_V_per_m2": 0.47, "asymmetry": 0.11, "isotope": "33S", "quadrupole_coupling_size_MHz": 0.794, "highest_NQR_line_MHz": 0.398}, "S2": {"Vzz_1e21_V_per_m2": -0.33, "asymmetry": 0.3, "isotope": "33S", "quadrupole_coupling_size_MHz": 0.559, "highest_NQR_line_MHz": 0.284}}}, "structure": {"cell": {"a": 13.457, "b": 4.019, "c": 6.879, "beta": 103.26}, "sites": [["La", "4i", 0.3779, 0, 0.1439], ["Y", "4i", 0.1311, 0, 0.366], ["S", "2a", 0, 0, 0], ["S", "4i", 0.2543, 0, 0.7397]], "relaxed_in": "r²SCAN+rVV10", "starting_structure": "a calculated one from the Alexandria database"}, "ground_state": {"method": "r²SCAN+rVV10", "program": "dft", "energy_above_hull_meV_per_atom": 47, "magnetic_order": "none"}, "notes_on_the_results": {"notes": ["At Y, S1 and S2, a coarser mesh of k-points may change the gradient by up to a quarter, or by 0.04 × 10²¹ V/m² where it is small."]}, "run_times": {"this_property": ["r²SCAN+rVV10 single point with electric field gradients, 2 runs (7 atoms): 15 s (1,024 k-points) and 24 s (2,304 k-points) on 16 vCPUs (AMD EPYC)."]}}